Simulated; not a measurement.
{"formula": "Nb2RhAu2", "space_group": "Immm", "property": "optical response and colour of a metal", "method": {"name": "r²SCAN", "program": "dft", "known_error": "In our tests on 21 metals, its reflectance near 633 nm missed the measured one by 4 percentage points in the median, but by 19 to 28 in copper, TiN and AuAl₂, and in an earlier test by 38 in VN."}, "notes": ["The spectrum is that of independent particles, without local fields or spin–orbit coupling. The free electrons' damping isn't calculated, but taken as 0.1 eV. The transitions between bands are smeared by 0.1 eV, and their lifetimes, which would smooth peaks and dips, are left out.", "A reflectance is a flat surface's at normal incidence, and the colour is that of its mirror reflection in daylight. They and ε are means over polarisations. The film is free-standing and has that mean ε, and the sunlight is AM1.5G. The sphere is far smaller than the wavelength, and a value for a range is a mean over photon energy. The dip is the lowest clear local minimum from 390 to 750 nm, and its place is only rough.", "r²SCAN puts the filled d bands of Au too high, so any transitions from them begin too low, in a true metal by some tenths of an eV.", "The lowest plasmon is taken as the first energy at which ε₁ rises through zero with an ε₂ under 2, or under 5 if that zero is sharp. The strongest peak of energy loss can lie far higher. Over 8 eV ε₁ often grazes zero, so the plasmon can be many eV wide, and another zero could have counted. Its energy hasn't been tested against measurement."], "values": {"unscreened_plasma_energy_of_free_electrons_eV": 4.81, "least_unscreened_plasma_energy_over_polarisations_eV": 3.26, "polarisation_of_plasmon_and_onset": "along a", "lowest_plasmon_eV": 12.26, "interband_onset_eV": null, "reflectance_percent": {"450 nm": 54, "550 nm": 55, "633 nm": 55, "650 nm": 57}, "permittivity_at_633_nm": {"ε1": -0.97, "ε2": 21}, "dip_in_reflectance": {"wavelength_nm": 400, "reflectance_percent": 51}, "interband_ε2": {"0.5 eV": 57, "0.75 eV": 42, "1 eV": 45, "1.25 eV": 42, "1.5 eV": 40, "2 eV": 21, "3 eV": 18, "5 eV": 12}, "plasmonic_quality_−ε1/ε2_at_633_nm": 0.05, "colour_CIELAB": {"L*": 79, "a*": 0, "b*": 0, "C*": 0}, "sunlight_absorbed_by_an_opaque_piece_percent": 39, "daylight_through_a_10_nm_film_percent": 19, "width_of_hyperbolic_range_eV": 0.0, "absorption_of_a_small_sphere_in_water_um2_per_um3": {"400 to 700 nm": 12, "700 to 1350 nm": 3.7}, "mean_interband_ε2_from_800_to_2500_nm": 44}, "structure": {"cell": {"a": 2.864, "b": 4.034, "c": 14.374}, "sites": [["Nb", "4i", 0, 0, 0.4058], ["Rh", "2a", 0, 0, 0], ["Au", "4i", 0, 0, 0.1975]], "relaxed_in": "r²SCAN", "starting_structure": "a calculated one from the Alexandria database"}, "ground_state": {"method": "r²SCAN", "program": "dft", "energy_above_hull_meV_per_atom": 24, "magnetic_order": "none"}, "notes_on_the_results": {"notes": ["The free electrons' plasma energy is 4.81 eV (6.2 along a, 4.5 along b and 3.3 along c). The plasmon is given for light polarised along a, where the crystal conducts best. That polarisation's ε₁ first rises through zero at 2.07 eV, but with an ε₂ of 26 that is too damped to count as a plasmon. The lowest zero that is sharp, or has little loss, is the plasmon at 12.26 eV.", "For light polarised along a, the ε₂ of the transitions between bands is already over 1 at 0.3 eV, the lowest energy that is looked at, so no onset is given. A clear window, in which it stays under 1 just above the plasmon, is looked for only where the plasmon lies under 5 eV.", "At 633 nm, depending on the polarisation, it reflects 59% along a, 52% along b and 55% along c, a contrast of 7 points.", "The absorption of a small sphere of it in water has no strong, clear peak between 0.5 and 5 eV, but rises to 44 μm² per μm³ by 5 eV. The sphere's plasmon needs ε₁ near −3.5 and a small ε₂.", "From 2.18 eV to 4.07 eV, ε₁ is negative for one polarisation and positive for another, and that is the widest of several such stretches. But to count as hyperbolic it has to be larger in size than ε₂ in both, and no such range is 0.05 eV wide. Within that stretch it comes nearest at 2.94 eV, where ε is −4.5 + 19i along a, 3.4 + 15i along b and −0.80 + 21i along c.", "The remaining notes are on the crystal's structure and ground state.", "The crystal's relaxation began in space group C2/m with 5 atoms in the primitive cell, and ended within 0.03 Å of the higher symmetry of space group Immm."]}, "run_times": {"this_property": ["r²SCAN single point with independent-particle optics (5 atoms, 675 k-points, 83 bands, k·p interpolation between the k-points): 81 s on 4 vCPUs (AMD EPYC)."]}}